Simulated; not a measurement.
{"formula": "Nb2CoPt", "space_group": "P4/mmm", "property": "magnetic ground state among collinear orders", "method": {"name": "r²SCAN", "program": "dft", "known_error": "On metals of V to Ni other than oxides and halides in our tests, it told rightly whether a magnet has a net moment or is an antiferromagnet in 82 of 96, made strong magnets' net moments 14% too large on average, and gave moments to 13 of 22 that have no magnetic order. Its competing phases and elements may have used any of our builds. Put on one zero, their energies agreed within 0.13 meV per atom in nine of ten, but about one magnetic run in fifty ended in another state."}, "notes": ["The moments are spins alone, and a site's is that within a sphere whose radius is about 0.4 of its atom's shortest bond.", "The values with spin–orbit coupling rest on a further run, with no atom moved and the spins started along c. All the others leave it out.", "r²SCAN puts the magnetic metals Cr, Fe and Co too low in energy beside many of their compounds, so one that has been made can seem unstable, most of all where that element is among its competing phases.", "Plain r²SCAN's moments in the antiferromagnetic metals that we tested were about right where the measured ones are large, but 1 to 2 μB too high where those are about 2 μB or less. Plain r²SCAN also gives moments, small or large, to many metals that have no magnetic order."], "caution": "Some of these results are doubtful; see the notes after them.", "values": {"magnetic_order": "antiferromagnetic", "kind_of_order_is_decided_in_this_method": true, "net_moment_μB_per_formula_unit": 0.0, "site_moments_μB": {"Co": [1.43, -1.43], "Pt": [0.07, -0.07]}, "with_spin_orbit": {"sizes_of_spin_moments_μB": {"Co": 1.44}}, "without_it_on_the_same_k_points": {"sizes_of_spin_moments_μB": {"Co": 1.44}}, "list_of_orders": [{"order": "the ground state's order (spins opposed in all of the Co–Co pairs at 3.91 Å and none at 3.97 Å)", "energy_meV_per_magnetic_atom": -98}, {"order": "spins opposed in all of the Co–Co pairs at 3.91 Å and half at 3.97 Å", "energy_meV_per_magnetic_atom": -80}, {"order": "spins opposed in all of the Co–Co pairs at 3.91 Å and all at 3.97 Å", "energy_meV_per_magnetic_atom": -8.8}, {"order": "spins opposed in none of the Co–Co pairs at 3.91 Å and half at 3.97 Å", "energy_meV_per_magnetic_atom": -3.3}, {"order": "parallel spins", "energy_meV_per_magnetic_atom": 0}]}, "structure": {"cell": {"a": 3.966, "c": 3.914}, "sites": [["Nb", "2e", 0, 0.5, 0.5], ["Co", "1a", 0, 0, 0], ["Pt", "1c", 0.5, 0.5, 0]], "relaxed_in": "r²SCAN", "starting_structure": "a calculated one from the Alexandria database"}, "ground_state": {"method": "r²SCAN", "program": "dft", "energy_above_hull_meV_per_atom": 56}, "notes_on_the_results": {"notes": ["By their coarse meshes of k-points, the list's energies can be several meV off.", "Spins are opposed in all of the Co–Co pairs at 3.91 Å and in none at 3.97 Å. The spins form alternating (001) layers, 3.9 Å apart.", "This is the lowest state found from seven collinear starts. The list's distances and energies, per Co, are from rougher runs with fewer k-points, on the structure relaxed from parallel spins. With the full k-points, and relaxed only where that promised a gain, this state lies 96 meV per Co below parallel spins. Relaxing this order promised next to no gain, so its structure is the one to which the parallel start relaxed. The list leaves out further states, from +81 up."]}}